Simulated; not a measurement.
{"material": "amorphous SiO₂/largely crystalline HfO₂ with an oxide layer of Bi", "family": "dipole layers between amorphous silica and largely crystalline hafnia", "design": {"dopant": "Bi", "codopant": null, "share": 50}, "added_cations_1e14_per_cm2": {"Bi": 7.26}, "method": "Learned potentials made this structure. NEP89 quenched the two films, and PET-MAD relaxed them, and then, with every mass set to 25 u, melted the middle of the stack at 5000 K, held it at 3200 K for 4.5 ps, cooled it to 1400 K in 9 ps and then to 100 K, and relaxed it. r²SCAN at 500 eV (PAW, Γ point, dipole correction) then relaxed it for up to 12 steps, towards 0.12 eV/Å. Atoms tagged 0 stayed where the potentials put them, and those tagged 2 moved as one body. The undoped stacks' and crystalline oxides' values were calculated beforehand in the DFT code, with the same PAW files. A threshold shift is the vacuum step of a blank, which is the same stack with a layer of HfO₂, less this stack's.", "check_against_measurements": "This method missed its check: for six elements, differences between mean shifts were 0.32 V off, where 0.25 was allowed and predicting no change gives 0.44. That supports a large change's direction, and not its size. The other quantities are unchecked. No measured shift was compared for Bi.", "limits": "There is no silicon channel, gate metal or fixed charge, and the layer was put at the interface by hand. The potentials have no explicit long-range electrostatics. PET-MAD's energies favour large dipoles more than r²SCAN's do, so it probably exaggerates differences between layers. The slab's free faces can set its gap. The melt's height is fixed by an assumed volume for each oxide, which the added thickness mostly repeats.", "note": "This is one small glass. Its step scatters from glass to glass by 0.6 to 1.2 V, depending on the layer, so only the mean of many is a prediction. A state's shares are as the DFT code divides it among the atoms, and another division would give other shares.", "zero_of_the_shifts": "The blank only adds HfO₂ to HfO₂, which should shift nothing, yet its vacuum step lies 0.26 ± 0.05 V from that of the stack with no layer, for an unknown cause. So the zero of these shifts is unsure by about that much, and those from the blank were mostly more negative than the measured ones.", "threshold_shift_of_all_cells_V": {"mean": -0.673, "standard_error": 0.064, "cells": 128, "mean_from_the_stack_with_no_layer": -0.408}, "r2SCAN": {"vacuum_step_hafnia_less_silica_eV": -0.395, "slab_gap_eV": 3.243, "highest_filled_state_shares": {"O": 0.79, "Si": 0.0, "Hf": 0.03, "Bi": 0.17}, "lowest_empty_state_shares": {"O": 0.41, "Si": 0.0, "Hf": 0.05, "Bi": 0.54}, "threshold_shift_V": -0.988, "largest_force_left_eV_per_angstrom": 0.065, "dopants": {"Bi": {"effective_coordination_number": 3.74, "oxygen_bond_angstrom": 2.195, "share_of_its_oxygens_on_Si": 0.1, "share_of_its_oxygens_on_Hf": 0.76}}, "Si_O_Si_bridges": 47, "oxygens_on_one_Si": 2, "O_O_bonds": 0}, "structure_from_the_learned_potentials": {"cell_angstrom": [10.5, 10.5, 30.0], "elements": "O O O O O O O O Si O Si O O O Si O Si O O Si O Si O O Si Si Si O O O Si O O O Si O Si O O O Si O O O O O O O O Si Si Si Si O Si O O O O Si O O Si O Si O Si O O O Si Si Hf O O Hf Hf O O O O Hf O O O O O Hf O Hf O O O O Hf O O Hf O Hf O Hf O O O O O O Hf O O O O Hf Hf Hf O Hf O O Hf O O O Hf O Hf O O O Hf Hf O O Hf O Hf O O O Hf O Hf O O Bi O O Bi Bi O O Bi Bi Bi O O O O Bi Bi O O O", "tags": "00101010110110110010100000011110010101010110100010100010111100111010101121212222121221211112112121121212221122221211212211212212212211211112121111111111111111111111", "positions_angstrom": [[5.346, 7.885, 5.654], [6.791, 5.822, 6.055], [5.999, 9.287, 14.919], [0.037, 2.566, 6.87], [6.417, 8.095, 10.088], [3.437, 4.273, 8.289], [8.706, 5.442, 12.549], [1.665, 0.792, 5.902], [3.622, 8.958, 11.274], [7.326, 2.165, 10.531], [1.586, 2.216, 6.664], [7.416, 5.121, 10.193], [0.426, 9.482, 10.525], [2.336, 8.826, 7.401], [7.321, 0.748, 9.671], [1.84, 3.424, 10.171], [7.77, 0.373, 6.503], [4.191, 5.452, 6.031], [2.285, 8.255, 11.817], [1.474, 7.513, 7.877], [5.185, 1.78, 12.125], [8.383, 5.905, 6.324], [7.542, 0.557, 8.099], [5.347, 9.317, 7.851], [9.937, 8.491, 6.114], [5.214, 8.133, 8.965], [2.143, 9.734, 6.04], [0.29, 5.787, 14.111], [4.887, 8.612, 12.215], [3.869, 8.332, 9.809], [9.972, 0.222, 10.992], [5.153, 6.782, 8.05], [8.458, 3.424, 8.19], [0.383, 4.12, 12.142], [2.932, 2.97, 9.104], [3.423, 0.063, 11.149], [5.375, 6.476, 6.453], [7.456, 9.107, 12.445], [8.534, 5.994, 7.95], [3.143, 9.052, 15.266], [9.028, 3.075, 6.692], [6.71, 3.869, 12.438], [9.922, 4.451, 9.846], [8.937, 9.77, 6.204], [0.112, 6.912, 11.668], [9.098, 7.178, 5.578], [3.725, 9.862, 5.598], [1.899, 6.135, 7.097], [8.573, 10.426, 10.244], [8.52, 4.809, 9.06], [6.377, 8.134, 11.734], [2.922, 4.879, 6.858], [5.168, 9.394, 6.222], [10.449, 7.977, 7.569], [8.222, 10.328, 13.254], [0.84, 8.941, 5.335], [5.827, 0.22, 10.099], [10.419, 1.785, 10.716], [7.508, 1.306, 13.075], [0.323, 3.385, 10.693], [6.382, 10.398, 5.789], [2.355, 1.893, 8.051], [0.994, 7.983, 10.841], [4.185, 2.272, 9.808], [6.723, 2.296, 12.065], [8.192, 1.866, 5.995], [4.617, 1.085, 10.785], [2.261, 3.598, 6.067], [1.467, 7.271, 9.473], [8.988, 4.465, 5.84], [10.302, 5.594, 12.61], [7.311, 5.248, 11.814], [4.015, 2.425, 24.239], [0.608, 4.341, 17.003], [2.726, 4.178, 24.609], [5.554, 7.62, 19.304], [1.349, 4.177, 23.14], [0.227, 9.427, 22.843], [8.007, 5.92, 22.649], [8.001, 9.422, 22.648], [1.379, 9.356, 19.151], [4.011, 9.425, 24.24], [6.876, 7.686, 21.026], [5.48, 5.926, 22.842], [5.165, 7.675, 24.661], [6.876, 4.12, 20.961], [2.753, 9.425, 22.657], [5.555, 4.252, 19.322], [1.618, 7.595, 21.071], [0.273, 4.221, 19.19], [7.108, 2.525, 18.917], [7.971, 7.674, 24.601], [6.838, 0.727, 20.948], [4.086, 4.281, 20.776], [1.348, 7.678, 23.141], [9.349, 7.813, 20.229], [2.72, 0.675, 24.611], [2.747, 9.255, 20.567], [4.098, 7.662, 20.71], [4.017, 5.925, 24.237], [9.464, 0.563, 20.598], [6.6, 4.176, 23.134], [9.49, 1.939, 16.063], [10.412, 7.678, 24.665], [5.167, 4.176, 24.662], [2.723, 7.678, 24.613], [6.951, 9.331, 19.058], [1.554, 4.23, 20.978], [9.26, 9.425, 24.232], [2.757, 5.929, 22.656], [0.229, 2.427, 22.843], [5.476, 9.427, 22.844], [4.35, 9.817, 19.429], [9.262, 2.426, 24.233], [5.792, 0.644, 19.19], [0.522, 0.802, 19.024], [5.163, 0.676, 24.664], [2.901, 2.611, 20.569], [7.97, 0.678, 24.597], [10.41, 0.676, 24.661], [10.296, 0.082, 16.014], [5.448, 8.009, 17.272], [7.973, 4.178, 24.61], [9.631, 10.222, 17.942], [6.593, 0.677, 23.132], [8.004, 2.434, 22.649], [8.266, 9.424, 20.582], [0.232, 5.928, 22.848], [10.414, 4.174, 24.663], [1.891, 0.727, 20.889], [1.346, 0.677, 23.139], [9.261, 5.924, 24.235], [0.13, 8.476, 16.119], [9.436, 5.687, 18.791], [6.596, 7.677, 23.131], [6.317, 0.695, 17.155], [2.908, 5.98, 20.509], [4.549, 2.178, 19.498], [5.46, 3.825, 17.312], [2.755, 2.423, 22.658], [8.279, 5.945, 20.457], [5.477, 2.427, 22.844], [8.392, 2.444, 20.527], [9.743, 2.466, 18.969], [6.454, 6.569, 12.195], [2.95, 0.851, 15.683], [2.562, 6.484, 15.854], [9.69, 0.007, 12.559], [4.7, 7.682, 15.28], [0.3, 3.387, 15.124], [1.216, 0.518, 14.61], [1.452, 0.671, 17.175], [7.235, 9.258, 16.576], [0.186, 7.645, 18.377], [7.146, 2.658, 16.771], [2.403, 3.064, 15.411], [8.599, 10.079, 14.789], [1.758, 2.627, 18.967], [6.79, 5.962, 19.109], [2.773, 4.698, 16.957], [1.383, 7.779, 14.619], [4.321, 5.927, 18.921], [1.655, 5.869, 18.892], [9.405, 4.195, 20.803]]}, "structure_after_r2SCAN": {"cell_angstrom": [10.5, 10.5, 30.0], "elements": "O O O O O O O O Si O Si O O O Si O Si O O Si O Si O O Si Si Si O O O Si O O O Si O Si O O O Si O O O O O O O O Si Si Si Si O Si O O O O Si O O Si O Si O Si O O O Si Si Hf O O Hf Hf O O O O Hf O O O O O Hf O Hf O O O O Hf O O Hf O Hf O Hf O O O O O O Hf O O O O Hf Hf Hf O Hf O O Hf O O O Hf O Hf O O O Hf Hf O O Hf O Hf O O O Hf O Hf O O Bi O O Bi Bi O O Bi Bi Bi O O O O Bi Bi O O O", "tags": "00101010110110110010100000011110010101010110100010100010111100111010101121212222121221211112112121121212221122221211212211212212212211211112121111111111111111111111", "positions_angstrom": [[5.346, 7.885, 5.654], [6.791, 5.822, 6.055], [5.917, 9.387, 15.076], [0.037, 2.566, 6.87], [6.414, 8.11, 10.094], [3.437, 4.273, 8.289], [8.717, 5.494, 12.515], [1.665, 0.792, 5.902], [3.635, 8.977, 11.28], [7.352, 2.181, 10.515], [1.586, 2.216, 6.664], [7.409, 5.126, 10.181], [0.451, 9.501, 10.51], [2.336, 8.826, 7.401], [7.342, 0.756, 9.677], [1.827, 3.42, 10.159], [7.77, 0.373, 6.503], [4.191, 5.452, 6.031], [2.299, 8.278, 11.823], [1.474, 7.513, 7.877], [5.223, 1.805, 12.117], [8.383, 5.905, 6.324], [7.542, 0.557, 8.099], [5.347, 9.317, 7.851], [9.937, 8.491, 6.114], [5.214, 8.133, 8.965], [2.143, 9.734, 6.04], [0.251, 5.859, 14.137], [4.893, 8.634, 12.226], [3.875, 8.35, 9.81], [9.985, 0.22, 11.019], [5.153, 6.782, 8.05], [8.458, 3.424, 8.19], [0.396, 4.158, 12.162], [2.932, 2.97, 9.104], [3.445, 0.084, 11.158], [5.375, 6.476, 6.453], [7.455, 9.101, 12.492], [8.534, 5.994, 7.95], [3.066, 9.092, 15.548], [9.028, 3.075, 6.692], [6.758, 3.873, 12.437], [9.914, 4.445, 9.854], [8.937, 9.77, 6.204], [0.133, 6.929, 11.661], [9.098, 7.178, 5.578], [3.725, 9.862, 5.598], [1.899, 6.135, 7.097], [8.595, 10.435, 10.246], [8.52, 4.809, 9.06], [6.378, 8.143, 11.752], [2.922, 4.879, 6.858], [5.168, 9.394, 6.222], [10.449, 7.977, 7.569], [8.254, 10.32, 13.298], [0.84, 8.941, 5.335], [5.845, 0.239, 10.098], [10.412, 1.8, 10.778], [7.564, 1.303, 13.048], [0.324, 3.4, 10.726], [6.382, 10.398, 5.789], [2.355, 1.893, 8.051], [1.013, 8.002, 10.848], [4.188, 2.281, 9.807], [6.769, 2.302, 12.058], [8.192, 1.866, 5.995], [4.64, 1.103, 10.791], [2.261, 3.598, 6.067], [1.478, 7.282, 9.47], [8.988, 4.465, 5.84], [10.312, 5.634, 12.633], [7.318, 5.265, 11.808], [4.087, 2.565, 24.458], [0.565, 4.435, 17.21], [2.798, 4.318, 24.828], [5.581, 7.767, 19.532], [1.421, 4.317, 23.358], [0.299, 9.568, 23.062], [8.079, 6.06, 22.868], [8.073, 9.562, 22.867], [1.438, 9.493, 19.344], [4.083, 9.565, 24.459], [6.924, 7.835, 21.232], [5.552, 6.066, 23.061], [5.237, 7.815, 24.88], [6.922, 4.254, 21.166], [2.825, 9.566, 22.876], [5.572, 4.395, 19.555], [1.66, 7.732, 21.27], [0.286, 4.34, 19.419], [7.124, 2.641, 19.119], [8.043, 7.814, 24.82], [6.89, 0.856, 21.156], [4.115, 4.421, 20.992], [1.42, 7.818, 23.36], [9.391, 7.957, 20.44], [2.792, 0.816, 24.83], [2.786, 9.398, 20.786], [4.138, 7.802, 20.94], [4.089, 6.065, 24.456], [9.509, 0.693, 20.804], [6.672, 4.317, 23.353], [9.434, 2.004, 16.199], [10.484, 7.818, 24.884], [5.239, 4.316, 24.881], [2.795, 7.818, 24.832], [6.99, 9.479, 19.237], [1.594, 4.368, 21.19], [9.332, 9.565, 24.451], [2.829, 6.069, 22.875], [0.301, 2.568, 23.062], [5.548, 9.568, 23.063], [4.388, 9.946, 19.651], [9.334, 2.566, 24.452], [5.814, 0.78, 19.405], [0.544, 0.919, 19.218], [5.235, 0.817, 24.883], [2.924, 2.744, 20.788], [8.042, 0.818, 24.816], [10.482, 0.816, 24.88], [10.24, 0.141, 16.186], [5.457, 8.152, 17.474], [8.045, 4.319, 24.829], [9.648, 10.323, 18.15], [6.665, 0.817, 23.351], [8.076, 2.574, 22.868], [8.295, 9.567, 20.786], [0.304, 6.068, 23.067], [10.486, 4.315, 24.882], [1.927, 0.862, 21.11], [1.418, 0.817, 23.358], [9.333, 6.064, 24.454], [0.09, 8.543, 16.254], [9.457, 5.814, 19.016], [6.668, 7.817, 23.35], [6.228, 0.852, 17.34], [2.942, 6.119, 20.717], [4.582, 2.304, 19.759], [5.459, 3.965, 17.548], [2.827, 2.563, 22.876], [8.307, 6.076, 20.676], [5.549, 2.568, 23.063], [8.425, 2.572, 20.739], [9.752, 2.594, 19.167], [6.441, 6.572, 12.188], [2.89, 0.916, 15.837], [2.499, 6.464, 15.913], [9.717, -0.06, 12.576], [4.659, 7.765, 15.511], [0.253, 3.481, 15.333], [1.144, 0.59, 14.777], [1.405, 0.799, 17.336], [7.155, 9.435, 16.729], [0.209, 7.773, 18.607], [7.112, 2.799, 16.977], [2.349, 3.135, 15.629], [8.602, 10.108, 14.844], [1.785, 2.745, 19.176], [6.819, 6.1, 19.332], [2.727, 4.775, 17.15], [1.34, 7.842, 14.762], [4.352, 6.08, 19.145], [1.681, 5.979, 19.084], [9.445, 4.319, 21.03]]}, "run_times": ["melt and quench of 2 cells with the learned potential PET-MAD, 64 runs (164 atoms): 2,056 to 6,137 s each on 4 vCPUs (AMD EPYC, Intel Xeon).", "r²SCAN relaxation, 128 runs (164 atoms): 102 to 1,683 s each on 16 vCPUs (AMD EPYC, Intel Xeon).", "HSE06 single point, 4 runs (164 atoms): 392 to 1,036 s each on 16 vCPUs (AMD EPYC, Intel Xeon)."]}